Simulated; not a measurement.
{"formula": "KBaVF6", "space_group": "P3m1", "property": "orbital make-up of the electronic states", "method": {"name": "r²SCAN+U (U = 1 eV on V), with Löwdin's projections of the states", "program": "our DFT code", "known_error": "In our tests on eleven compounds of Cr to Ni, VASP's U, which acts on other orbitals than our DFT code's, gave the d states 1 to 9 points more of the valence edge, in one made the lowest empty state another band's, and moved the d states' centre up by up to 0.4 eV and the anion's p down by up to 0.6 in the five where those were compared, while another choice of orbitals often changes a share by 10 to 60% of itself."}, "notes": ["Our DFT code projects the states on free atoms' orbitals, made orthogonal by Löwdin's method, and our own script averages over energy, so counts and shares are approximate.", "A shell's centre is the mean energy of the middle 80% of its filled states, over all its element's atoms, and its marks are the means around their 10% and 90% points. Its count includes its share of the bonds, so a formally empty shell has one too.", "What a shell has below the lowest energy that is counted, as in the 2s bands of N, O and F, is left out, so its count can be short.", "Energies are from the valence-band top, and states are counted down to −12 eV, or −17 for K 3p and Ba 5p. A shell may have gaps between its marks, so its centre is a mean and needn't be a level. Weight in a distant band can pull a mark far out, and the centre too.", "The U lowers the filled states of the shell that it acts on and raises the empty ones, so these figures depend on its size.", "The shares of the highest filled and the lowest empty state are means over any states that are degenerate with them. Those within 0.3 eV can differ, since a flatter band nearby can outweigh that state.", "The rest of the states lies in shells that aren't named, such as most elements' outer s, or in no orbital, as between the atoms. Most metals' empty p shells aren't projected on, so their neighbours' counts and shares take in part of that weight.", "The empty d shell of Ba is projected on for the shares, and not for the counts.", "The d shell of Ba is wide enough to take in part of the neighbours' states, so its weight in the filled states can be too high.", "These states are calculated without spin–orbit coupling, which would split Ba 5p.", "The remaining notes are on the crystal's structure and ground state.", "In our tests on five chlorides and bromides, the gap in r²SCAN with a U was up to 1.5 eV too narrow. We have tested no fluoride, whose gap may be several eV too narrow.", "r²SCAN+U can choose the wrong magnetic order, or give one to a crystal that really has none."], "caution": "The crystal's structure or ground state is in some doubt; see the notes after the results.", "structure": {"cell": {"a": 5.725, "c": 4.534}, "sites": [["K", "1a", 0, 0, 0], ["Ba", "1b", "1/3", "2/3", 0.4419], ["V", "1c", "2/3", "1/3", 0.7357], ["F", "3d", 0.4985, 0.5015, 0.9564], ["F", "3d", 0.8291, 0.1709, 0.4962]], "relaxed_in": "r²SCAN+U (U = 1 eV on V)", "starting_structure": "a calculated one from the Alexandria database"}, "values": {"filled_shells": {"K 3p": {"electrons_per_atom": 6.0, "centre_eV": -12.61, "lower_mark_eV": -12.7, "upper_mark_eV": -12.5}, "Ba 5p": {"electrons_per_atom": 5.9, "centre_eV": -11.75, "lower_mark_eV": -11.9, "upper_mark_eV": -10.7}, "V 3d": {"electrons_per_atom": 2.9, "centre_eV": -2.43, "lower_mark_eV": -5.7, "upper_mark_eV": 0.0}, "F 2p": {"electrons_per_atom": 5.7, "centre_eV": -4.56, "lower_mark_eV": -5.7, "upper_mark_eV": -3.6}}, "shares_within_0.3_eV_of_the_valence_band_top_percent": {"V 3d": 79, "F 2p": 19, "the rest": 1}, "shares_within_0.3_eV_of_the_conduction_band_bottom_percent": {"V 3d": 89, "F 2p": 10, "Ba 5d": 1, "the rest": 1}, "shares_of_the_highest_filled_state_percent": {"V 3d": 78, "F 2p": 21, "the rest": 1}, "shares_of_the_lowest_empty_state_percent": {"V 3d": 88, "F 2p": 10, "the rest": 2}, "other_spins_edge_below_the_valence_band_top_eV": 3.4, "other_spins_edge_above_the_conduction_band_bottom_eV": 1.18, "top_and_bottom_have_opposite_spins": false}, "ground_state": {"method": "r²SCAN+U", "program": "our DFT code", "energy_above_hull_meV_per_atom": 0, "magnetic_order": "ferromagnetic", "kind_of_order_is_decided_in_this_method": false}, "notes_on_the_results": {"notes": ["The highest energy at which K 3p holds most of the states is −12.55 eV, and the next band begins 0.55 eV above that. The highest energy at which Ba 5p holds most of the states is −11.55 eV, and the next band begins 5.30 eV above that.", "The remaining notes are on the crystal's structure and ground state.", "The magnetic order is undecided, since the lowest states are too close to rank with confidence.", "The electrons with a U may settle in several states, and this is the lowest that a search found in this cell."]}, "run_times": {"this_property": ["Our DFT code, r²SCAN+U single point with density of states, 2 runs (9 atoms, 150 k-points, 1,452-point k-mesh for the density of states, spin-polarised): 19 to 32 s each on 16 vCPUs.", "Of these, the runs added for the analysis of the shells (methods run: r²SCAN+U) used 5.1 vCPU-minutes.", "Of these, the runs added for the analysis of the band edges (methods run: r²SCAN+U) used 8.5 vCPU-minutes.", "A calculation may also rest on runs that weren't added for it."]}}